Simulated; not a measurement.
{"formula": "TbTeI", "space_group": "Pmmn", "property": "refractive index and optical absorption", "method": {"name": "r²SCAN+rVV10 by independent particles, moved to HSE06's gap, without excitons, local fields, phonons or spin–orbit coupling", "program": "our DFT code", "known_error": "We have no test with 4f electrons held in the core, and in our tests on 54 other crystals with direct gaps over 1.2 eV, it missed the refractive index measured below the gap by 3% on average."}, "notes": ["The onsets share the error of HSE06's gap. In our tests on six semiconductors with 4f electrons in the core, HSE06's gap was narrower than the measured one, mostly an edge of absorption, by 0.35 eV on average and by up to 0.6.", "The remaining notes are on the crystal's structure and ground state.", "Tb is calculated as trivalent, with its 4f electrons held in the core, so their moment and levels are left out. Its PAW file is pslibrary's, regenerated with an added f projector that was set by agreement with VASP.", "The gap in r²SCAN+rVV10 is typically 20 to 30% too narrow, by our tests.", "With spin–orbit coupling a gap in r²SCAN+rVV10 is usually too narrow, so it needn't be nearer the real one than the gap without.", "The ground state's values with spin–orbit coupling are our DFT code's without it, plus the changes that VASP finds in r²SCAN, since our DFT code can't add it with our PAW files that hold 4f electrons in the core."], "caution": "Some of these results are doubtful; see the notes after them.", "structure": {"origin_choice": 2, "cell": {"a": 4.333, "b": 6.106, "c": 8.653}, "sites": [["Tb", "2a", 0.25, 0.25, 0.135], ["Te", "2b", 0.25, 0.75, 0.1185], ["I", "2b", 0.25, 0.75, 0.6187]], "relaxed_in": "r²SCAN+rVV10", "starting_structure": "a calculated one, made by putting other elements into a structure from the Materials Project or the Crystallography Open Database and relaxing it with the learned potential PET-OMat"}, "values": {"refractive_index_at_long_wavelengths": 2.5, "electronic_permittivity": 6.23, "refractive_index_at_589_nm": 2.78, "refractive_index_at_589_nm_by_polarisation": {"along a": 2.76, "along b": 3.0, "along c": 2.56}, "birefringence_at_long_wavelengths": 0.239, "birefringence_at_589_nm": 0.436, "abbe_number": null, "onset_of_direct_absorption_at_1_per_μm_eV": 2.75, "onset_above_band_gap_eV": 0.76, "onset_of_direct_absorption_at_10_per_μm_eV": 2.94, "direct_absorption_at_589_nm_per_μm": 0, "efficiency_of_an_ideal_solar_cell_0.5_μm_thick_by_direct_absorption_percent": 6.2}, "ground_state": {"method": "r²SCAN+rVV10", "program": "our DFT code", "energy_above_hull_meV_per_atom": 4, "magnetic_order_without_4f_moments": "none"}, "notes_on_the_results": {"notes": ["Every transition is moved up by 0.38 eV, which makes the least direct gap 2.03 eV, as in HSE06. The band gap in HSE06 is 2.00 eV, and without phonons nothing is absorbed between the two.", "The transition across r²SCAN+rVV10's least direct gap, at Γ, is forbidden or nearly so: its Kane energy 2|p|²/m is under 0.01 eV. The first transition at that point whose mean Kane energy is 1 eV or more lies 0.74 eV higher.", "Direct absorption that is under 1 per μm, but can still matter in a thick piece, begins at the least direct gap of 2.03 eV.", "Some polarisation reaches 1 per μm at 2.74 eV, and at 3.02 eV all of them do, a spread of 0.28 eV. By axis, it is first reached at 2.89 eV along a, 2.74 eV along b and 3.02 eV along c.", "Up to 9 eV, the mean ε₂, smoothed by 0.1 eV, has peaks of 10 at 3.3 eV and 7.3 at 6.6 eV.", "The mean index rises by 0.3423 from 656 to 486 nm, for an Abbe number of 5.2, which doesn't count, since the crystal absorbs at or near those wavelengths.", "Sunlight (AM1.5G) offers 14.7 mA/cm² above the band gap of 2.00 eV, of which a film 500 nm thick on a mirror, with no reflection at its front, absorbs 4.1. With only the radiative loss of a perfect absorber with that gap, a film's efficiency would be 6.2%.", "Local fields would lower the index and the absorption most for light polarised perpendicular to its layers. In our tests on four layered semiconductors, that index less the one within the layers was 0.2 to 0.6 too high, so a large birefringence may be half the real one, and a small one many times too small or of the wrong sign. If p, d or f levels of Te and I form a band edge, spin–orbit coupling mixes them, which can brighten a weak or forbidden transition, though not one that parity forbids, and can shrink the spread between polarisations. The 4f electrons of Tb are held in the core, so every transition from or to them is missing, and the real crystal can absorb light below these onsets.", "Spin–orbit coupling, which is left out, narrows the least direct gap by an estimated 0.25 eV, and may move the onsets by as much.", "The remaining notes are on the crystal's structure and ground state.", "The ground state's band edges weren't searched for again with spin–orbit coupling, so its gap with that may be too wide."]}, "run_times": {"this_property": ["Our DFT code, HSE06 single point with band energies (6 atoms, 54 k-points, bands at 4 k-points): 87 s on 16 vCPUs (Intel Xeon).", "Our DFT code, r²SCAN+rVV10 single point with independent-particle optics (6 atoms, 80 k-points, 40-point k-mesh for the optics, 93 bands, k·p interpolation between the k-points): 74 s on 4 vCPUs (Intel Xeon).", "Our DFT code, r²SCAN+rVV10 single point with independent-particle optics (6 atoms, 80 k-points, 1 k-point for the optics, 24 empty bands): 30 s on 4 vCPUs (Intel Xeon).", "Together these used 30 vCPU-minutes."]}}